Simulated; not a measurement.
{"formula": "Ba2NiPtO6", "space_group": "Fm-3m", "property": "optical response and colour of a metal", "method": {"name": "r²SCAN+U (U = 2.4 eV on Ni)", "program": "dft", "known_error": "In our tests on 21 metals, its reflectance near 633 nm missed the measured one by 4 percentage points in the median, but by 19 to 28 in copper, TiN and AuAl₂, and in an earlier test by 38 in VN."}, "notes": ["The spectrum is that of independent particles, without local fields or spin–orbit coupling. The free electrons' damping isn't calculated, but taken as 0.1 eV. The transitions between bands are smeared by 0.1 eV, and their lifetimes, which would smooth peaks and dips, are left out.", "A reflectance is a flat surface's at normal incidence, and the colour is that of its mirror reflection in daylight. They and ε are means over polarisations. The film is free-standing and has that mean ε, and the sunlight is AM1.5G. The sphere is far smaller than the wavelength, and a value for a range is a mean over photon energy. The dip is the lowest clear local minimum from 390 to 750 nm, and its place is only rough.", "These are the figures of the magnetic order that is given, and can change much with that order. The plasma energy and colour can be far off if the moments are false.", "The lowest plasmon is taken as the first energy at which ε₁ rises through zero with an ε₂ under 2, or under 5 if that zero is sharp. The strongest peak of energy loss can lie far higher.", "The remaining notes are on the crystal's structure and ground state.", "The magnetic orders were compared without spin–orbit coupling, which is strong on Pt, and can change which is lowest.", "r²SCAN+U can choose the wrong magnetic order, or give one to a crystal that really has none."], "caution": "The crystal's structure or ground state is in some doubt; see the notes after the results.", "structure": {"cell": {"a": 8.066}, "sites": [["Ba", "8c", 0.25, 0.25, 0.25], ["Ni", "4a", 0, 0, 0], ["Pt", "4b", 0.5, 0.5, 0.5], ["O", "24e", 0.2567, 0, 0]], "relaxed_in": "r²SCAN+U (U = 2.4 eV on Ni)", "starting_structure": "a calculated one from the Alexandria database"}, "values": {"unscreened_plasma_energy_of_free_electrons_eV": 1.43, "lowest_plasmon_eV": 0.61, "interband_onset_eV": null, "width_of_clear_window_above_plasmon_eV": 0.04, "reflectance_percent": {"450 nm": 16, "550 nm": 8, "633 nm": 19, "650 nm": 25}, "permittivity_at_633_nm": {"ε1": 0.46, "ε2": 2.6}, "dip_in_reflectance": {"wavelength_nm": 580, "reflectance_percent": 6}, "interband_ε2": {"0.5 eV": 3.0, "0.75 eV": 2.9, "1 eV": 8.7, "1.25 eV": 8.4, "1.5 eV": 7.1, "2 eV": 2.1, "3 eV": 1.4, "5 eV": 3.5}, "colour_CIELAB": {"L*": 38, "a*": 13, "b*": -16, "C*": 20}, "sunlight_absorbed_by_an_opaque_piece_percent": 75, "daylight_through_a_10_nm_film_percent": 87, "absorption_of_a_small_sphere_in_water_um2_per_um3": {"400 to 700 nm": 9.9, "700 to 1350 nm": 11}, "mean_interband_ε2_from_800_to_2500_nm": 6.0}, "ground_state": {"method": "r²SCAN+U", "program": "dft", "energy_above_hull_meV_per_atom": 64, "magnetic_order": "ferromagnetic"}, "notes_on_the_results": {"notes": ["With the transitions between bands, the lowest plasmon lies at 0.61 eV, where the mean ε₁ rises through zero and ε₂, with the free electrons' part, is 1.8.", "Up to 8 eV, the mean ε₂ of the transitions between bands has local peaks of 11 at 1.1 eV, 7.9 at 3.8 eV and 5.1 at 5.7 eV. It is already over 1 at 0.3 eV, the lowest energy that is looked at, so no onset is given. But it falls under 1 higher up. Counting only energies below 5 eV, it stays there longest from 2.17 eV, and that stretch ends at 2.45 eV. It stays under 1 from the plasmon up to 0.66 eV, which is a clear window of 0.04 eV, less than the transitions are smeared by.", "Between 0.5 and 5 eV, a small sphere of it in water absorbs with its most prominent peak at 1.88 eV, where its cross-section for each volume is 29 μm² per μm³ and ε is −0.09 + 3.8i. The sphere's plasmon needs ε₁ near −3.5 and a small ε₂.", "The remaining notes are on the crystal's structure and ground state.", "The crystal comes out as a metal with its U, which suits insulators: a U favours moments, and an order of charges or orbitals that would open a gap can be missed."]}, "run_times": {"this_property": ["r²SCAN+U single point with independent-particle optics (10 atoms, 864 k-points, 110 bands, k·p interpolation between the k-points, spin-polarised): 79 s on 4 vCPUs (AMD EPYC)."]}}